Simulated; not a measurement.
{"formula": "Ra2CeUO6", "space_group": "Fm-3m", "property": "Bader charges", "method": {"name": "r²SCAN+U (U = 1 eV on Ce and 1 eV on uranium), with Bader's analysis of the density", "program": "our DFT code", "known_error": "In our tests on over 100 crystals, our DFT code's and VASP's mean charges of an element differed by 0.01 e in the median, and by about 0.3 e at most, in perchlorates, where our DFT code's match a calculation with all the electrons."}, "notes": ["A Bader charge is not an oxidation state: in a salt it's usually smaller, and in an alloy it also counts how the atoms share the space.", "Our own script averages the atoms' charges, and gives any maximum of the density on a bond between two like atoms of a non-metal or metalloid to those atoms.", "The values leave out spin–orbit coupling.", "The remaining notes are on the crystal's structure and ground state.", "Nearly all the compounds of Ra from which the hull is built are copies of like elements' compounds, so a missing competing phase is likelier than usual.", "The ground state's moments on uranium are the spins alone, without the orbital moments that spin–orbit coupling brings. The real moments on uranium, and their order, may be quite different, or they may vanish.", "In our tests on UO₂, CeO₂ and CeF₃, the gap in r²SCAN+U was about 1 to 3 eV too narrow (against the measured gaps in Chen and Kaltsoyannis, J. Phys. Chem. C 126, 11426, 2022; Lukens et al., Chemical Science, 2023; and Itoh et al., Journal of Luminescence, 2009).", "With spin–orbit coupling a gap in r²SCAN+U is usually too narrow, so it needn't be nearer the real one than the gap without.", "r²SCAN+U can choose the wrong magnetic order, or give one to a crystal that really has none."], "structure": {"cell": {"a": 9.004}, "sites": [["Ra", "8c", 0.25, 0.25, 0.25], ["Ce", "4a", 0, 0, 0], ["U", "4b", 0.5, 0.5, 0.5], ["O", "24e", 0.261, 0, 0]], "relaxed_in": "r²SCAN+U (U = 1 eV on Ce and 1 eV on uranium)", "starting_structure": "a guess, made by putting other elements into another crystal's structure, with its cell estimated from like compounds, by learned potentials and a fit to DFT's volumes"}, "values": {"mean_charges_e": {"Ra": 1.62, "Ce": 2.08, "U": 2.76, "O": -1.35}, "mean_basin_volumes_Å3": {"Ra": 28.6, "Ce": 17.1, "U": 14.9, "O": 15.6}}, "ground_state": {"method": "r²SCAN+U", "program": "our DFT code", "energy_above_hull_meV_per_atom": 0, "magnetic_order": "ferrimagnetic"}, "run_times": {"this_property": ["Our DFT code, r²SCAN+U single point with Bader charges (10 atoms, 6×6×6 k-mesh, spin-polarised): 43 s on 4 vCPUs (Intel Xeon)."]}}